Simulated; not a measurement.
{"film": "amorphous InGaZnO₄", "defect": "two H in an oxygen vacancy", "method": "Plane-wave PAW DFT in VASP 6.6.1, with the potentials In_d, Ga_d_GW, Zn, O and H, at 450 eV, in a periodic amorphous cell of about 72 metal atoms, made self-consistent at the one k-point (¼, ¼, ¼). Each run begins with a rough one in PBEsol, which in a charged cell gives a BRMIX warning, as it starts from neutral atoms. Every run is a single point at a structure that r²SCAN relaxed in our DFT code, in a cell that a learned potential had quenched. A defect's structure is a minimum from a search about one site. It needn't be the lowest there, nor its charge the stable one. The cell has one defect for about 100 O, and a uniform background cancels any charge. Its O are matched to the perfect film's by the least movement, which also names any vacant site, and a distance from the defect is from the nearest of that site and its H. r²SCAN and LAK are meta-GGAs, and HSE06 is a screened hybrid. A quadrupole coupling, as NMR sees it, is C_Q = eQV_zz/h, where V_zz is the largest principal value in size of the electric field gradient at the nucleus, with the atoms at rest and no spin. η is that tensor's asymmetry, from 0 to 1, and near 1 the sign of C_Q means little. Q is 2.85783 for ²H, −25.58 for ¹⁷O, 772 for ¹¹⁵In, 107 for ⁷¹Ga and 122 for ⁶⁷Zn, in mb (Pyykkö, Mol. Phys. 116, 1328, 2018), the last good to 8%. The cores are frozen, so their polarisation is left out. The atoms described are any H, any hydroxyl's O, the nearest metal to any H on metal and, where electrons are trapped, the nearby metal or pair of metals whose spheres gain most s electrons in r²SCAN. Beside an H, those must also match the metals that hold the electrons in our DFT code. If that leaves no O or no metal, the most changed one is added, which is that within 4 Å whose 1s level the defect moves most, up or down. In, Ga and Zn count as bonded to O within 2.65, 2.35 and 2.5 Å, and to H within 2.45, 2.2 and 2.25, and H to O within 1.3.", "film's_making": "The film is modelled by 8 cubic, periodic and stoichiometric cells of 168 atoms, with no surface and no hydrogen of their own. A learned potential cooled each from a melt, at 10 K/ps from 1,900 to 700 K, at no pressure. r²SCAN relaxed the cells to zero pressure, though a cube keeps a shear stress of about 1 GPa, and aged them: it put a vacancy (neutral, and +2) or a proton at each O, or a hydride beside each metal atom, relaxed, undid that and relaxed again, and kept any form that was over 0.04 eV lower with no O–O or metal–metal bond. A wider search can still find lower ones. A sputtered or ALD film isn't made so, and its structure may differ.", "known_errors": "Against PySCF's r²SCAN with all electrons in 11 small molecules, the gradients at In, Ga and Zn were on average 10 to 12% too small with the usual potentials, and 2 to 4% with semicore ones, which free the next s and p shells. With either they were about 4% too small at O, and 3% too large at H. In four cells of amorphous InGaZnO₄, semicore potentials raised In's by 10%, Ga's by 9% and Zn's by 4%. No value here is corrected for that. In five defects' cells with the usual potentials, a cutoff of 600 eV or four k-points moved an element's in r²SCAN by under 1% on average. No larger cell was tried, and no second code has repeated a film.", "lab_check": "Against seven measured couplings of Zn, Ga and O in crystalline oxides and hydroxides, r²SCAN's median miss was 20%, which misses our bar of 15%, LAK's 20% and HSE06's 18%. r²SCAN's were 20 to 26% too small at three Ga, 43% at the one Zn, and up to 17% too large at three O. With semicore potentials, which we tried afterwards, its median miss was 18%. We found none at In or H, or in a film.", "series": "Quadrupole couplings: pairs of H in oxygen vacancies in amorphous InGaZnO₄", "cell": {"name": "cell 3, site 110", "atoms_with_no_defect": "In24 Ga24 Zn24 O96", "side_Å": 12.92, "film's_density_g/cm³": 5.84}, "charge": "0", "hydrogen_is": "two H on metals", "metals_about_the_vacant_site_in_the_perfect_film": "In2Zn", "atoms_within_4_Å_of_the_defect_or_described_below,_by_their_numbers_in_this_cell,_xyz_in_Å": "the vacant site: -1.06 0.99 -1.92; H 167: 0.00 0.00 0.00; H 168: -1.66 0.97 -2.10; In 4: -1.94 -0.49 -3.00; In 6: -1.82 0.44 0.28; In 19: 0.64 -1.00 1.59; O 148: -1.35 -0.33 2.25; O 142: -2.28 -1.49 -0.91; O 98: 0.66 -2.72 0.30; O 105: -1.12 2.42 0.99; O 166: -1.34 3.36 -3.78; O 130: 2.77 -0.94 0.47; O 87: 1.97 2.23 0.17; O 77: -1.15 0.17 -4.99; O 120: -2.89 3.53 -1.00; O 157: -3.75 1.07 0.23; Zn 62: 0.46 3.49 -3.12; O 125: 1.12 0.59 2.91; O 103: 0.19 3.89 -1.35; O 117: 1.22 -2.02 -2.20; Ga 42: 3.14 0.89 0.13; In 18: -0.64 -2.94 -1.34; Ga 47: -1.24 3.82 -0.20; Ga 37: -2.79 4.05 -2.74; Ga 43: 2.37 -2.27 -0.80; In 13: 1.00 2.62 1.96; O 154: -3.56 -0.93 -4.26; In 10: -1.85 2.21 -5.40; O 84: -1.21 -2.38 -3.29; O 73: -4.23 3.40 -3.61; O 127: 1.82 2.53 -4.02; O 114: 0.58 -2.49 3.04; O 132: -5.08 -1.06 -1.72", "nuclei": [{"nucleus": "²H of atom 167", "is": "an H on metal", "neighbours_(and_how_many_O_each_metal_has)": "In at 1.89 Å (4 O), In at 1.98 Å (5 O); nearest O at 2.65 and 2.82 Å", "C_Q_MHz": {"r²SCAN": 0.035, "LAK": 0.037, "HSE06": 0.036}, "η": {"r²SCAN": 0.77, "LAK": 0.74, "HSE06": 0.76}}, {"nucleus": "²H of atom 168", "is": "an H on metal", "neighbours_(and_how_many_O_each_metal_has)": "In at 1.75 Å (4 O), In at 2.45 Å (4 O); nearest O at 2.81 and 2.93 Å", "C_Q_MHz": {"r²SCAN": 0.055, "LAK": 0.058, "HSE06": 0.055}, "η": {"r²SCAN": 0.21, "LAK": 0.23, "HSE06": 0.22}}, {"nucleus": "¹⁷O of atom 87", "is": "the most changed O within 4 Å", "neighbours_(and_how_many_O_each_metal_has)": "Ga at 1.78 Å (4 O), In at 2.07 Å (6 O), In at 2.36 Å (6 O)", "from_the_defect_Å": 2.98, "in_the_perfect_film": "Ga at 1.81 Å (4 O), In at 2.13 Å (6 O), In at 2.29 Å (6 O)", "moved_from_there_Å": 1.39, "in_the_perfect_film_in_r²SCAN": {"C_Q_MHz": 4.42, "η": 0.48}, "C_Q_MHz": {"r²SCAN": 4.62, "LAK": 4.27, "HSE06": 4.79}, "η": {"r²SCAN": 0.8, "LAK": 0.83, "HSE06": 0.79}}, {"nucleus": "¹¹⁵In of atom 6", "is": "the nearest metal to an H on metal", "neighbours": "O at 2.03, 2.16, 2.22 and 2.32 Å; H at 1.89 and 2.45 Å; nearest metal In at 3.13 Å", "from_the_defect_Å": 1.89, "in_the_perfect_film": "O at 2.07, 2.07, 2.08, 2.19 and 2.37 Å; nearest metal In at 3.21 Å", "moved_from_there_Å": 0.4, "in_the_perfect_film_in_r²SCAN": {"C_Q_MHz": 156, "η": 0.79}, "C_Q_MHz": {"r²SCAN": -340, "LAK": -341, "HSE06": -357}, "η": {"r²SCAN": 0.39, "LAK": 0.38, "HSE06": 0.39}}, {"nucleus": "¹¹⁵In of atom 4", "is": "the nearest metal to an H on metal", "neighbours": "O at 2.05, 2.09, 2.24 and 2.34 Å; H at 1.75 Å; nearest metal In at 3.17 Å", "from_the_defect_Å": 1.75, "in_the_perfect_film": "O at 2.03, 2.05, 2.08, 2.20 and 2.24 Å; nearest metal In at 3.07 Å", "moved_from_there_Å": 0.06, "in_the_perfect_film_in_r²SCAN": {"C_Q_MHz": -280, "η": 0.61}, "C_Q_MHz": {"r²SCAN": -440, "LAK": -430, "HSE06": -459}, "η": {"r²SCAN": 0.48, "LAK": 0.48, "HSE06": 0.48}}], "other_atoms_within_4_Å": {"columns": "the atom (and its neighbours), its distance from the defect in Å, C_Q in MHz in the perfect film in r²SCAN, the same here in r²SCAN, LAK and HSE06, and η here in r²SCAN", "rows": ["In 19 (5 O and 1 H, was 6 O) 1.98 -109 218 217 229 0.23", "O 148 (In3Zn, was In2Zn) 2.65 5.02 2.32 2.14 2.50 0.82", "O 142 (In3Ga) 2.81 2.66 2.40 -2.26 2.53 1.00", "O 98 (In2GaZn) 2.82 -1.43 1.93 1.82 2.03 0.55", "O 105 (In2GaZn) 2.85 -2.04 -2.32 -2.23 -2.40 0.37", "O 166 (In2GaZn) 2.93 -2.24 3.52 3.27 3.59 0.24", "O 130 (In2Ga2) 2.96 -1.78 -1.59 -1.44 -1.70 0.86", "O 77 (In3Zn) 3.04 -1.61 -1.37 -1.29 -1.37 0.88", "O 120 (InGa2) 3.05 5.84 5.88 5.48 6.10 0.25", "O 157 (In2Ga) 3.14 3.69 4.34 4.03 4.55 0.61", "Zn 62 (4 O) 3.17 13.2 35.5 36.2 36.6 0.62", "O 125 (In3Zn) 3.17 1.81 -2.12 -1.94 -2.18 0.14", "O 103 (InGaZn) 3.21 5.06 5.39 4.99 5.58 0.71", "O 117 (In2Ga) 3.23 3.33 3.28 2.90 3.52 0.72", "Ga 42 (4 O) 3.26 -30.3 24.9 25.1 26.2 0.71", "In 18 (6 O) 3.30 -208 -216 -215 -227 0.22", "Ga 47 (4 O) 3.32 11.0 -12.3 -12.3 -12.7 0.97", "Ga 37 (4 O) 3.34 21.0 23.5 23.5 24.5 0.51", "Ga 43 (5 O) 3.38 -21.3 -17.7 -17.8 -18.4 0.91", "In 13 (6 O) 3.42 236 -250 -249 -263 0.98", "O 154 (In2Ga) 3.45 6.27 6.44 6.00 6.66 0.30", "In 10 (5 O) 3.53 233 242 241 257 0.63", "O 84 (In2Ga) 3.59 5.41 5.61 5.20 5.86 0.83", "O 73 (InGaZn) 3.85 4.97 4.87 4.46 5.08 0.75", "O 127 (GaZn2) 3.88 5.16 4.55 4.26 4.64 0.47", "O 114 (InGaZn2) 3.97 3.03 2.89 2.55 3.11 0.39", "O 132 (InGa2) 4.00 5.44 5.20 4.78 5.45 0.66"]}, "run_times": ["r²SCAN ground state, with core levels and field gradients, in VASP, 2 runs (168 to 169 atoms): 440 to 574 s each on 16 vCPUs (AMD EPYC).", "LAK ground state, with core levels and field gradients, in VASP (169 atoms): 1,256 s on 16 vCPUs (AMD EPYC).", "HSE06 ground state, with core levels and field gradients, in VASP (169 atoms): 3,553 s on 16 vCPUs (AMD EPYC)."]}